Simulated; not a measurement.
{"formula": "Hf2IrAu3", "space_group": "P4mm", "property": "Bader charges", "method": {"name": "r²SCAN, with Bader's analysis of the density", "program": "our DFT code", "known_error": "In our tests on over 100 crystals, our DFT code's and VASP's mean charges of an element differed by 0.01 e in the median, and by about 0.3 e at most, in perchlorates, where our DFT code's match a calculation with all the electrons."}, "notes": ["Sites are numbered by element in the order of the structure's list, and are given only where an element's atoms differ by 0.05 e or more.", "A Bader charge is not an oxidation state: in a salt it's usually smaller, and in an alloy it also counts how the atoms share the space.", "Our own script averages the atoms' charges, and gives any maximum of the density on a bond between two like atoms of a non-metal or metalloid to those atoms.", "Electrons between the atoms, as in an electride, count as an atom's unless the density has a maximum there.", "The values leave out spin–orbit coupling."], "structure": {"cell": {"a": 3.516, "c": 8.68}, "sites": [["Hf", "1a", 0, 0, 0], ["Hf", "1b", 0.5, 0.5, 0.4788], ["Ir", "1a", 0, 0, 0.3321], ["Au", "1a", 0, 0, 0.6598], ["Au", "1b", 0.5, 0.5, 0.1556], ["Au", "1b", 0.5, 0.5, 0.8281]], "relaxed_in": "r²SCAN", "starting_structure": "a calculated one from the Open Quantum Materials Database"}, "values": {"mean_charges_e": {"Hf": 1.89, "Ir": -1.16, "Au": -0.87}, "charges_of_unlike_sites_e": {"Au1": -0.8, "Au2": -0.94, "Au3": -0.89}, "mean_basin_volumes_Å3": {"Hf": 12.5, "Ir": 20.8, "Au": 20.5}}, "ground_state": {"method": "r²SCAN", "program": "our DFT code", "energy_above_hull_meV_per_atom": 12, "magnetic_order": "none"}, "run_times": {"this_property": ["Our DFT code, r²SCAN single point with Bader charges (6 atoms, 784 k-points): 29 s on 4 vCPUs (AMD EPYC)."]}}